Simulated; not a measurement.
{"formula": "NpHO", "space_group": "R-3m", "property": "refractive index and optical absorption", "method": {"name": "r²SCAN by independent particles, moved to HSE06's gap, without excitons, local fields, phonons or spin–orbit coupling", "program": "dft", "known_error": "We have no test on magnets, and in our tests on 54 other crystals with direct gaps over 1.2 eV, it missed the refractive index measured below the gap by 3% on average."}, "notes": ["Spin–orbit coupling, which is left out, splits a partly filled f shell, and may change the gap and this spectrum markedly.", "The onsets share the error of HSE06's gap. We have no test on such magnets, and in our tests on four magnetic dioxides of actinides HSE06 missed the measured gap by 0.3 eV on average.", "The remaining notes are on the crystal's structure and ground state.", "A partly filled 5f shell has several states in r²SCAN, and a calculation can end in one that is up to 0.1 eV per atom above the lowest, with another gap and another ranking of the magnetic orders.", "The ground state's moments on neptunium are the spins alone, without the orbital moments that spin–orbit coupling brings. The real moments on neptunium, and their order, may be quite different, or they may vanish.", "r²SCAN puts the filled 5f levels of neptunium too high and the empty ones too low, so the real gap may be much wider than r²SCAN's.", "With spin–orbit coupling a gap in r²SCAN is usually too narrow, so it needn't be nearer the real one than the gap without.", "r²SCAN can choose the wrong magnetic order, or give one to a crystal that really has none."], "caution": "Some of these results are doubtful; see the notes after them.", "values": {"refractive_index_at_long_wavelengths": 2.66, "electronic_permittivity": 7.08, "refractive_index_at_589_nm": 3.79, "refractive_index_at_589_nm_by_polarisation": {"across c": 3.72, "along c": 4.02}, "birefringence_at_long_wavelengths": 0.204, "birefringence_at_589_nm": 0.678, "abbe_number": null, "onset_of_direct_absorption_at_1_per_μm_eV": 1.92, "onset_above_band_gap_eV": 0.06, "onset_of_direct_absorption_at_10_per_μm_eV": 1.98, "direct_absorption_at_589_nm_per_μm": 21, "efficiency_of_an_ideal_solar_cell_0.5_μm_thick_by_direct_absorption_percent": 23.6}, "structure": {"cell": {"a": 3.898, "c": 19.152}, "sites": [["Np", "6c", 0, 0, 0.2458], ["O", "6c", 0, 0, 0.1207], ["H", "6c", 0, 0, 0.3697]], "relaxed_in": "r²SCAN", "starting_structure": "a calculated one, made by putting other elements into a structure from the Materials Project or the Crystallography Open Database and relaxing it with the learned potential PET-OMat"}, "ground_state": {"method": "r²SCAN", "program": "dft", "energy_above_hull_meV_per_atom": 0, "magnetic_order": "antiferromagnetic"}, "notes_on_the_results": {"notes": ["Every transition is moved up by 0.98 eV, which makes the least direct gap 1.92 eV, as in HSE06. The band gap in HSE06 is 1.86 eV, and without phonons nothing is absorbed between the two.", "The transition across r²SCAN's least direct gap is weak: its Kane energy 2|p|²/m is 0.19 eV, as a mean over polarisations (0.09 across c and 0.39 along c). No transition at that point up to 3.0 eV higher has a mean Kane energy of 1 eV. But absorption is strong just above that gap, so the transition across the least direct gap doesn't describe the edge.", "Some polarisation reaches 1 per μm at 1.92 eV, and at 2.03 eV all of them do, a spread of 0.11 eV.", "Up to 9 eV, the mean ε₂, smoothed by 0.1 eV, has peaks of 8.8 at 2.5 eV and 4.2 at 6.1 eV.", "Light of 589 nm lies above the direct gap, so the index there is the real part of a complex one, which we haven't tested and which can change fast with the wavelength. The mean index doesn't rise from 656 nm to 486, where it is 3.57 and 2.88, so it has no Abbe number.", "Sunlight (AM1.5G) offers 18.0 mA/cm² above the band gap of 1.86 eV, of which a film 500 nm thick on a mirror, with no reflection at its front, absorbs 16.5 by direct transitions. With only the radiative loss of a perfect absorber with that gap, a film's efficiency would be 23.6%. That is as uncertain as the absorption near the edge.", "The shift exceeds the gap that it corrects, so the strength of the absorption near the edge is uncertain. Where that absorption is strong, the index is uncertain too, even at long wavelengths. In a magnet one shift for all transitions is crude, and those within an ion's own shell, which colour many such crystals, are missing. Its magnetic order, with its orbitals, has less symmetry than the given structure, and so adds to any difference between polarisations. Domains, or warmth, would average that part out. With Np, spin–orbit coupling could lower the edge by anything from almost nothing to about 1.2 eV, and no value from this spectrum is corrected for that. If p, d or f levels of Np form a band edge, spin–orbit coupling mixes them, which can brighten a weak or forbidden transition, though not one that parity forbids, and can shrink the spread between polarisations. r²SCAN misplaces the f levels of Np, so the transitions from or to them are unreliable.", "The order of its spins splits polarisations that the given structure makes alike, so the spread of the onsets is unsure, and the birefringence may owe something to that order.", "The remaining notes are on the crystal's structure and ground state.", "In its magnetic order, a distortion strains the crystal by up to 0.6% and shifts atoms by up to 0.05 Å, which is averaged out in the structure that is given."]}, "run_times": {"this_property": ["HSE06 single point with band energies, 2 runs (12 atoms, 48 k-points, bands at 7 k-points, spin-polarised): 2.8 to 5.2 min each on 16 vCPUs (AMD EPYC).", "PBEsol+U single point, 2 runs (12 atoms, 18 k-points, spin-polarised): 7 to 9 s each on 4 vCPUs (Intel Xeon).", "PBEsol+U search for the lowest filling of the orbitals (12 atoms, 18 k-points, spin-polarised, light settings): 12 s on 4 vCPUs (Intel Xeon).", "r²SCAN single point with independent-particle optics, 2 runs (12 atoms, 256 k-points, spin-polarised): 32 s (1 k-point for the optics, 64 empty bands) and 4.9 min (85 empty bands, k·p interpolation between the k-points) on 16 vCPUs (Intel Xeon).", "Together these used 3.6 vCPU-hours."]}}